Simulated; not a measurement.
{"formula": "Mn23B6", "space_group": "Fm-3m", "property": "electric field gradients and quadrupole couplings", "method": {"name": "r²SCAN", "program": "dft", "known_error": "In our tests on 74 crystals, none a known magnet or with a U, 83 quadrupole couplings lay typically 10% from the measured ones, but small ones can be far off, and in four salts with nearly degenerate d orbitals Fe's Mössbauer splittings were mostly 1.6 to 3 times too large."}, "notes": ["The gradients are for atoms at rest. Vzz is the tensor's principal value of largest size. A coupling is the size of eQVzz/h, for the isotope's tabulated quadrupole moment Q (Stone, IAEA, INDC(NDS)-0833, 2021). A site's number counts its element's sites in the structure's order.", "The remaining notes are on the crystal's structure and ground state.", "r²SCAN can give a metal moments that are too large, or that the real one lacks, and can choose the wrong order.", "r²SCAN's large moments on Mn made several metals' volumes over 5% too large in our tests."], "caution": "The crystal's structure or ground state is in some doubt; see the notes after the results.", "values": {"sites": {"Mn1": {"Vzz_1e21_V_per_m2": -1.37, "asymmetry": 0.15, "isotope": "55Mn", "quadrupole_coupling_size_MHz": 10.9, "highest_NQR_line_MHz": 3.27}, "Mn2": {"Vzz_1e21_V_per_m2": -0.32, "asymmetry": 0.24, "isotope": "55Mn", "quadrupole_coupling_size_MHz": 2.59, "highest_NQR_line_MHz": 0.769}, "Mn3": {"Vzz_1e21_V_per_m2": 5.33, "asymmetry": 0.11, "isotope": "55Mn", "quadrupole_coupling_size_MHz": 42.5, "highest_NQR_line_MHz": 12.7}, "Mn4": {"Vzz_1e21_V_per_m2": -5.71, "asymmetry": 0.22, "isotope": "55Mn", "quadrupole_coupling_size_MHz": 45.6, "highest_NQR_line_MHz": 13.5}, "B": {"Vzz_1e21_V_per_m2": -0.46, "asymmetry": 0.77, "isotope": "11B", "quadrupole_coupling_size_MHz": 0.447, "highest_NQR_line_MHz": 0.244}}}, "structure": {"cell": {"a": 10.929}, "sites": [["Mn", "4a", 0, 0, 0], ["Mn", "8c", 0.25, 0.25, 0.25], ["Mn", "32f", 0.382, 0.382, 0.382], ["Mn", "48h", 0, 0.171, 0.171], ["B", "24e", 0.2803, 0, 0]], "relaxed_in": "r²SCAN", "starting_structure": "a calculated one from the Alexandria database"}, "ground_state": {"method": "r²SCAN", "program": "dft", "energy_above_hull_meV_per_atom": 41, "magnetic_order": "ferrimagnetic", "kind_of_order_is_decided_in_this_method": false}, "notes_on_the_results": {"notes": ["By Löwdin's projections, B's p orbital along the axis of Vzz holds 1.05 electrons, and the two across it 1.01 each on average. These counts move charge from anions to cations, so they compare only between sites with like neighbours, and to about 0.03 electron. In our tests an imbalance of under 0.2 electron followed the gradient poorly.", "At Mn1, Mn2, Mn3 and Mn4, a coarser mesh of k-points may change the gradient by up to a quarter, or by 0.04 × 10²¹ V/m² where it is small.", "The gradients are those of the magnetic state, whose order, uneven filling of the orbitals or slight distortion can give a site a gradient or an asymmetry that the structure's symmetry forbids. Where it makes a site's atoms differ, the largest is given. Vzz runs from −0.46 to +0.44 at B, from +4.38 to +5.33 at Mn3 and from −5.71 to −3.01 at Mn4. An NQR line leaves out the hyperfine field of that order, which would split it.", "The remaining notes are on the crystal's structure and ground state.", "The magnetic order is undecided, since the lowest states are too close to rank with confidence.", "A non-collinear magnetic order, of which none was calculated, is likely to be lower.", "In its magnetic order, a distortion strains the crystal by up to 0.8% and shifts atoms by up to 0.07 Å, which is averaged out in the structure that is given."]}, "run_times": {"this_property": ["r²SCAN single point with electric field gradients, 2 runs (29 atoms, spin-polarised): 4.5 min (180 k-points) and 7.0 min (300 k-points) on 16 vCPUs (AMD EPYC).", "r²SCAN single point (29 atoms, 300 k-points, spin-polarised): 8.9 min on 16 vCPUs (AMD EPYC).", "Together these used 5.4 vCPU-hours."]}}